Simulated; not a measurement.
{"formula": "ZrFe5P3", "space_group": "Pnma", "property": "surface energy and work function", "of": {"face": "(1 0 1)", "terminations": ["ZrFe, with Fe at 0.16 Å beneath it as cut", "P, with Fe at 0.31 Å and ZrP at 0.54 Å beneath it as cut"]}, "method": {"name": "r²SCAN on a slab", "program": "dft", "known_error": "In our r²SCAN tests on four faces of Fe and Ni, work functions were 0.25 to 1.0 eV too low, and Fe's mean surface energy matched measurement; other magnets' are untested."}, "notes": ["The slab was started in the crystal's magnetic order, and no other was tried at the face.", "The surface stress is rough: in our test on one face of a metal, it went from 0.8 to 1.9 N/m with the mesh and the thickness.", "The moments are sizes, for each element's outermost atoms, however deep those lie. Each is within a sphere whose radius is about 0.4 of its atom's shortest bond, so a change in that bond at the face changes the value by that alone.", "The cut breaks 19.5 Fe–P (2.18 to 2.42 Å), 19.5 Zr–Fe (2.90 to 3.35 Å), 17.8 Fe–Fe (2.58 to 2.80 Å) and 7.1 Zr–P (2.77 to 2.79 Å) bonds per nm², for the two new faces together.", "The slab's two sides differ, so its energy and stress are their means, and any pair of numbers is in the order of the terminations.", "The slab is bare and stoichiometric. A learned potential (PET-OMat) chose its cut and starting positions, from which r²SCAN relaxed it, with its middle held. A reconstruction may have been missed, and no other thickness was tried.", "The remaining notes are on the crystal's structure and ground state.", "r²SCAN puts the magnetic metals Cr, Fe and Co too low in energy beside many of their compounds, so one that has been made can seem unstable, most of all where that element is among its competing phases.", "r²SCAN can give a metal moments that are too large, or that the real one lacks, and can choose the wrong order."], "caution": "Some of these results are doubtful; see the notes after them.", "values": {"mean_surface_energy_J_per_m2": 1.97, "work_function_eV": [4.0, 4.12], "mean_tensile_surface_stress_averaged_over_directions_N_per_m": 0.1, "outer_atoms_move_out_from_slab_middle_A": [{"Fe": -0.2, "Zr": -0.33}, {"P": 0.02}], "moment_within_spheres_of_topmost_atoms_μB": [{"Fe": 2.65}, {"Fe": 2.5}], "their_moment_within_spheres_in_the_crystal_μB": [{"Fe": 2.76}, {"Fe": 2.0}]}, "structure": {"cell": {"a": 11.786, "b": 3.591, "c": 10.334}, "sites": [["Zr", "4c", 0.2032, 0.25, 0.076], ["Fe", "4c", 0.1782, 0.25, 0.7777], ["Fe", "4c", 0.2033, 0.25, 0.3691], ["Fe", "4c", 0.4303, 0.25, 0.961], ["Fe", "4c", 0.4899, 0.25, 0.5934], ["Fe", "4c", 0.4857, 0.25, 0.2057], ["P", "4c", 0.1158, 0.25, 0.5698], ["P", "4c", 0.3745, 0.25, 0.7592], ["P", "4c", 0.3957, 0.25, 0.4066]], "relaxed_in": "r²SCAN", "starting_structure": "a calculated one from the Materials Cloud three-dimensional crystals database, as copied in the data set Massive Atomic Diversity", "slab": {"atoms": 72, "thickness_A": 15.5, "surface_cell": {"a": 3.59, "b": 15.68, "gamma": 90.0}}}, "ground_state": {"method": "r²SCAN", "program": "dft", "energy_above_hull_meV_per_atom": 15, "magnetic_order": "antiferromagnetic"}, "notes_on_the_results": {"notes": ["Those differ slightly, which adds to the error of any difference between the runs, and can by itself fail a check.", "Another cut of this face gives 1.93 J/m², as the mean of its two sides.", "The remaining notes are on the crystal's structure and ground state.", "The crystal lies 15 meV per atom above another structure of this formula, one from our own calculations in space group P2_1/m.", "In its magnetic order, a distortion shifts atoms by up to 0.06 Å, which is averaged out in the structure that is given."]}, "run_times": {"this_property": ["The learned potential PET-OMat, first guess at the structure, which DFT may not use (36 atoms): 14 s on 4 vCPUs (AMD EPYC).", "The learned potential PET-OMat, screening and relaxations of candidate slabs, 4 runs: from 80 s (at most 96 atoms, 1 face) to 2.5 min (at most 117 atoms, 5 faces) on 16 vCPUs (AMD EPYC), summing to 8.1 min.", "r²SCAN relaxation in a fixed cell, 5 runs (spin-polarised, cell with vacuum): from 11 min (36 atoms, 44 k-points, 9 steps) to 44 min (72 atoms, 44 k-points, 12 steps) on 16 vCPUs (Intel Xeon), summing to 2.2 h.", "r²SCAN single point, 9 runs (spin-polarised): from 5.1 min (72 atoms, 80 k-points, cell with vacuum) to 28 min (72 atoms, 64 k-points, cell with vacuum) on 16 vCPUs, summing to 2.1 h.", "r²SCAN relaxation in a fixed cell, with its SCF unconverged (36 atoms, 44 k-points, spin-polarised, cell with vacuum, 3 steps): 83 min on 16 vCPUs (Intel Xeon).", "r²SCAN relaxation in a fixed cell (36 atoms, 44 k-points, spin-polarised, cell with vacuum, 15 steps): 4.1 h on 32 vCPUs (Intel Xeon).", "Together these used 223 vCPU-hours.", "These runs were for 6 cuts of its faces together."]}}